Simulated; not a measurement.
{"formula": "CsK3Cu2As2", "space_group": "Pm", "property": "Bader charges", "method": {"name": "r²SCAN+rVV10, with Bader's analysis of the density", "program": "our DFT code", "known_error": "In our tests on over 100 crystals, our DFT code's and VASP's mean charges of an element differed by 0.01 e in the median, and by about 0.3 e at most, in perchlorates, where our DFT code's match a calculation with all the electrons."}, "notes": ["A Bader charge is not an oxidation state: in a salt it's usually smaller, and in an alloy it also counts how the atoms share the space.", "Our own script averages the atoms' charges, and gives any maximum of the density on a bond between two like atoms of a non-metal or metalloid to those atoms."], "caution": "The crystal's structure or ground state is in some doubt; see the notes after the results.", "values": {"mean_charges_e": {"Cs": 0.65, "K": 0.74, "Cu": -0.13, "As": -1.31}, "mean_basin_volumes_Å3": {"Cs": 36.4, "K": 22.7, "Cu": 22.7, "As": 40.3}}, "structure": {"cell": {"a": 6.006, "b": 5.873, "c": 6.871, "beta": 107.89}, "sites": [["Cs", "1a", 0, 0, 0], ["K", "1a", 0.3549, 0, 0.6817], ["K", "1b", 0.1078, 0.5, 0.3442], ["K", "1b", 0.7635, 0.5, 0.6689], ["Cu", "2c", 0.5636, 0.2581, 0.1833], ["As", "1a", 0.7622, 0, 0.4319], ["As", "1b", 0.3547, 0.5, 0.9257]], "relaxed_in": "r²SCAN+rVV10", "starting_structure": "a calculated one from the Open Quantum Materials Database"}, "ground_state": {"method": "r²SCAN+rVV10", "program": "our DFT code", "energy_above_hull_meV_per_atom": 16, "magnetic_order": "none"}, "notes_on_the_results": {"notes": ["The remaining notes are on the crystal's structure and ground state.", "The crystal's relaxation moved far from the starting structure.", "At its size, the gap in r²SCAN+rVV10 is typically 20 to 40% too narrow, by our tests, and can be under half the real one."]}, "run_times": {"this_property": ["Our DFT code, r²SCAN+rVV10 single point with Bader charges (8 atoms, 160 k-points): 52 s on 4 vCPUs (Intel Xeon)."]}}